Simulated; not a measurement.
{"series": "The cleavage of rock-salt TaN", "what_changes": "the plane", "about": "These values are gathered from the members' own records, and the series may have further members that aren't given here. A pair of members is compared in the methods that have both. The methods disagree on it if two put it in opposite orders, each by more than any stated margin, and it's otherwise too close to tell if one is within that margin. Signs are counted likewise. A percentage is null where the mean size is within the margin. Agreement between methods doesn't show that they're right.", "quantities": [{"quantity": "the rigid work of separation, in J/m²", "methods_and_checks": ["The work of separation is the energy to part the crystal at a cut, per unit area, and so is the sum of the two new faces' energies. The rigid one moves the two sides apart with no atom relaxed, and the traction is its slope with the opening. r²SCAN relaxed a member in VASP 6.6.1 (a patched build), and any other functional is a single point on its structures, strained to its own lattice but for HSE06 and r²SCAN+rVV10. The main method missed its check against published measurements, most of them taken from abstracts or at second hand: Griffith's toughness was off by 64% (1.3 MPa√m) at the median of 12 measured planes of metallic crystals, and too low in 9, as plastic flow adds to the real one, and the order was right in 60% of the pairs whose measurements differ by over 30%. The plane of lowest toughness was one that is seen to cleave most readily in 36 of 47 crystals."], "members": [{"member": "(1 1 1)", "note": "In r²SCAN this structure is unstable, or nearly so, even with no load: its lowest phonon is 9.84i THz at q = (1, 0, 0), and its stiffness's least eigenvalue 45 GPa. So the values are those of a crystal that may distort only as far as its cell and symmetry allow. The narrow slab's relaxation reaches its held middle, whose bonds changed by up to 2.7% and whose forces reach 2.1 eV/Å. So a thicker slab may give a lower work. Atoms over 2 Å below the narrow slab's faces moved by up to 1.8 Å, which in a metastable crystal may begin another phase. Part of the gain would then be the crystal's, and grow with the slab's thickness. Even in the plane's own cell, the clean faces are a reconstruction that the search found, and which may need heat to form. Relaxed as they were cut, their work without spin is 0.72 J/m², or 27%, higher. The wider slab's relaxation reaches its held middle, whose bonds changed by up to 5.2% and whose forces reach 0.7 eV/Å. So a thicker slab may give a lower work. Atoms over 2 Å below the wider slab's faces moved by up to 1.9 Å, which in a metastable crystal may begin another phase. Part of the gain would then be the crystal's, and grow with the slab's thickness. ", "r2SCAN": 5.71, "PBEsol": 6.29, "RPBE": 4.74, "r2SCAN+rVV10": 6.45}, {"member": "(1 0 0)", "note": "From either of two starts, a single point for PBEsol's value kept under half the moments of the state that it repeats, so it may be another magnetic state's. From either of two starts, a single point for RPBE's value kept under half the moments of the state that it repeats, so it may be another magnetic state's. In r²SCAN this structure is unstable, or nearly so, even with no load: its lowest phonon is 9.84i THz at q = (1, 0, 0), and its stiffness's least eigenvalue 45 GPa. So the values are those of a crystal that may distort only as far as its cell and symmetry allow. The narrow slab's relaxation reaches its held middle, whose bonds changed by up to 4.4% and whose forces reach 0.2 eV/Å. So a thicker slab may give a lower work. r²SCAN gave the host's atoms at the faces moments of up to 0.14 μB, though the crystal isn't a magnet. It tends to overstate metals' magnetism. Even in the plane's own cell, the clean faces are a reconstruction that the search found, and which may need heat to form. Relaxed as they were cut, their work without spin is 0.25 J/m², or 14%, higher. The wider slab's relaxation reaches its held middle, whose bonds changed by up to 9.4% and whose forces reach 1.3 eV/Å. So a thicker slab may give a lower work. ", "r2SCAN": 3.74, "PBEsol": 3.9, "RPBE": 2.93, "r2SCAN+rVV10": 4.45}, {"member": "(1 1 0)", "note": "From either of two starts, a single point for PBEsol's value kept under half the moments of the state that it repeats, so it may be another magnetic state's. In r²SCAN this structure is unstable, or nearly so, even with no load: its lowest phonon is 9.84i THz at q = (1, 0, 0), and its stiffness's least eigenvalue 45 GPa. So the values are those of a crystal that may distort only as far as its cell and symmetry allow. The narrow slab's relaxation reaches its held middle, whose bonds changed by up to 2.1% and whose forces reach 0.8 eV/Å. So a thicker slab may give a lower work. r²SCAN gave the host's atoms at the faces moments of up to 0.39 μB, though the crystal isn't a magnet. It tends to overstate metals' magnetism. Even in the plane's own cell, the clean faces are a reconstruction that the search found, and which may need heat to form. Relaxed as they were cut, their work without spin is 1.42 J/m², or 64%, higher. The wider slab's relaxation reaches its held middle, whose bonds changed by up to 2.1% and whose forces reach 1.1 eV/Å. So a thicker slab may give a lower work. Atoms over 2 Å below the wider slab's faces moved by up to 2.1 Å, which in a metastable crystal may begin another phase. Part of the gain would then be the crystal's, and grow with the slab's thickness. ", "r2SCAN": 4.92, "PBEsol": 5.41, "RPBE": 4.09, "r2SCAN+rVV10": 5.66}], "agreement": {"margin": 0.03, "all methods": {"on_each_member's_sign": {"agree": 3, "disagree": 0}, "on_each_pair's_order": {"agree": 3, "disagree": 0}}, "PBEsol against r2SCAN": {"on_each_member's_sign": {"agree": 3, "disagree": 0}, "on_each_pair's_order": {"agree": 3, "disagree": 0}, "mean_difference": 0.41, "mean_absolute_difference_as_percent_of_the_mean_size": 8.6, "mean_absolute_difference_in_changes_between_members_as_percent_of_their_mean_size": 21.3}, "RPBE against r2SCAN": {"on_each_member's_sign": {"agree": 3, "disagree": 0}, "on_each_pair's_order": {"agree": 3, "disagree": 0}, "mean_difference": -0.87, "mean_absolute_difference_as_percent_of_the_mean_size": 18.2, "mean_absolute_difference_in_changes_between_members_as_percent_of_their_mean_size": 8.1}, "r2SCAN+rVV10 against r2SCAN": {"on_each_member's_sign": {"agree": 3, "disagree": 0}, "on_each_pair's_order": {"agree": 3, "disagree": 0}, "mean_difference": 0.73, "mean_absolute_difference_as_percent_of_the_mean_size": 15.2, "mean_absolute_difference_in_changes_between_members_as_percent_of_their_mean_size": 1.5}}}, {"quantity": "the peak of the rigid traction, in GPa", "methods_and_checks": ["The work of separation is the energy to part the crystal at a cut, per unit area, and so is the sum of the two new faces' energies. The rigid one moves the two sides apart with no atom relaxed, and the traction is its slope with the opening. r²SCAN relaxed a member in VASP 6.6.1 (a patched build), and any other functional is a single point on its structures, strained to its own lattice but for HSE06 and r²SCAN+rVV10. The main method missed its check against published measurements, most of them taken from abstracts or at second hand: Griffith's toughness was off by 64% (1.3 MPa√m) at the median of 12 measured planes of metallic crystals, and too low in 9, as plastic flow adds to the real one, and the order was right in 60% of the pairs whose measurements differ by over 30%. The plane of lowest toughness was one that is seen to cleave most readily in 36 of 47 crystals."], "members": [{"member": "(1 1 1)", "note": "In r²SCAN this structure is unstable, or nearly so, even with no load: its lowest phonon is 9.84i THz at q = (1, 0, 0), and its stiffness's least eigenvalue 45 GPa. So the values are those of a crystal that may distort only as far as its cell and symmetry allow. The narrow slab's relaxation reaches its held middle, whose bonds changed by up to 2.7% and whose forces reach 2.1 eV/Å. So a thicker slab may give a lower work. Atoms over 2 Å below the narrow slab's faces moved by up to 1.8 Å, which in a metastable crystal may begin another phase. Part of the gain would then be the crystal's, and grow with the slab's thickness. Even in the plane's own cell, the clean faces are a reconstruction that the search found, and which may need heat to form. Relaxed as they were cut, their work without spin is 0.72 J/m², or 27%, higher. The wider slab's relaxation reaches its held middle, whose bonds changed by up to 5.2% and whose forces reach 0.7 eV/Å. So a thicker slab may give a lower work. Atoms over 2 Å below the wider slab's faces moved by up to 1.9 Å, which in a metastable crystal may begin another phase. Part of the gain would then be the crystal's, and grow with the slab's thickness. ", "r2SCAN": 42.6, "PBEsol": 45.6, "RPBE": 37.0, "r2SCAN+rVV10": 44.6}, {"member": "(1 0 0)", "note": "From either of two starts, a single point for PBEsol's value kept under half the moments of the state that it repeats, so it may be another magnetic state's. From either of two starts, a single point for RPBE's value kept under half the moments of the state that it repeats, so it may be another magnetic state's. In r²SCAN this structure is unstable, or nearly so, even with no load: its lowest phonon is 9.84i THz at q = (1, 0, 0), and its stiffness's least eigenvalue 45 GPa. So the values are those of a crystal that may distort only as far as its cell and symmetry allow. The narrow slab's relaxation reaches its held middle, whose bonds changed by up to 4.4% and whose forces reach 0.2 eV/Å. So a thicker slab may give a lower work. r²SCAN gave the host's atoms at the faces moments of up to 0.14 μB, though the crystal isn't a magnet. It tends to overstate metals' magnetism. Even in the plane's own cell, the clean faces are a reconstruction that the search found, and which may need heat to form. Relaxed as they were cut, their work without spin is 0.25 J/m², or 14%, higher. The wider slab's relaxation reaches its held middle, whose bonds changed by up to 9.4% and whose forces reach 1.3 eV/Å. So a thicker slab may give a lower work. ", "r2SCAN": 36.8, "PBEsol": 38.0, "RPBE": 31.5, "r2SCAN+rVV10": 38.9}, {"member": "(1 1 0)", "note": "From either of two starts, a single point for PBEsol's value kept under half the moments of the state that it repeats, so it may be another magnetic state's. In r²SCAN this structure is unstable, or nearly so, even with no load: its lowest phonon is 9.84i THz at q = (1, 0, 0), and its stiffness's least eigenvalue 45 GPa. So the values are those of a crystal that may distort only as far as its cell and symmetry allow. The narrow slab's relaxation reaches its held middle, whose bonds changed by up to 2.1% and whose forces reach 0.8 eV/Å. So a thicker slab may give a lower work. r²SCAN gave the host's atoms at the faces moments of up to 0.39 μB, though the crystal isn't a magnet. It tends to overstate metals' magnetism. Even in the plane's own cell, the clean faces are a reconstruction that the search found, and which may need heat to form. Relaxed as they were cut, their work without spin is 1.42 J/m², or 64%, higher. The wider slab's relaxation reaches its held middle, whose bonds changed by up to 2.1% and whose forces reach 1.1 eV/Å. So a thicker slab may give a lower work. Atoms over 2 Å below the wider slab's faces moved by up to 2.1 Å, which in a metastable crystal may begin another phase. Part of the gain would then be the crystal's, and grow with the slab's thickness. ", "r2SCAN": 38.2, "PBEsol": 40.5, "RPBE": 33.1, "r2SCAN+rVV10": 40.3}], "agreement": {"margin": 0.3, "all methods": {"on_each_member's_sign": {"agree": 3, "disagree": 0}, "on_each_pair's_order": {"agree": 3, "disagree": 0}}, "PBEsol against r2SCAN": {"on_each_member's_sign": {"agree": 3, "disagree": 0}, "on_each_pair's_order": {"agree": 3, "disagree": 0}, "mean_difference": 2.17, "mean_absolute_difference_as_percent_of_the_mean_size": 5.5, "mean_absolute_difference_in_changes_between_members_as_percent_of_their_mean_size": 31.0}, "RPBE against r2SCAN": {"on_each_member's_sign": {"agree": 3, "disagree": 0}, "on_each_pair's_order": {"agree": 3, "disagree": 0}, "mean_difference": -5.33, "mean_absolute_difference_as_percent_of_the_mean_size": 13.6, "mean_absolute_difference_in_changes_between_members_as_percent_of_their_mean_size": 8.6}, "r2SCAN+rVV10 against r2SCAN": {"on_each_member's_sign": {"agree": 3, "disagree": 0}, "on_each_pair's_order": {"agree": 3, "disagree": 0}, "mean_difference": 2.07, "mean_absolute_difference_as_percent_of_the_mean_size": 5.3, "mean_absolute_difference_in_changes_between_members_as_percent_of_their_mean_size": 1.7}}}]}